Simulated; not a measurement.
{"formula": "YSc3C2S2", "space_group": "P3m1", "property": "orbital make-up of the electronic states", "method": {"name": "r²SCAN, with Löwdin's projections of the states", "program": "our DFT code", "known_error": "In our tests on 61 crystals, our DFT code and VASP agreed within 0.05 eV on a centre and 1 point on a share nine times in ten, but another choice of orbitals often changes a share by 10 to 60% of itself, and typically moves a centre by 0.1 eV, or by 0.3 for an early metal's d and 0.7 for a metal's p."}, "notes": ["Our DFT code projects the states on free atoms' orbitals, made orthogonal by Löwdin's method, and our own script averages over energy, so counts and shares are approximate.", "A shell's centre is the mean energy of the middle 80% of its filled states, over all its element's atoms, and its marks are the means around their 10% and 90% points. Its count includes its share of the bonds, so a formally empty shell has one too.", "Energies are from the valence-band top, and states are counted down to −17 eV. A shell may have gaps between its marks, so its centre is a mean and needn't be a level. Weight in a distant band can pull a mark far out, and the centre too.", "The shares of the highest filled and the lowest empty state are means over any states that are degenerate with them. Those within 0.3 eV can differ, since a flatter band nearby can outweigh that state.", "The rest of the states lies in shells that aren't named, such as most elements' outer s, or in no orbital, as between the atoms. Most metals' empty p shells aren't projected on, so their neighbours' counts and shares take in part of that weight.", "The d shells of Y and Sc are wide enough to take in part of the neighbours' states, so their weight in the filled states can be too high."], "caution": "The crystal's structure or ground state is in some doubt; see the notes after the results.", "values": {"filled_shells": {"Y 4d": {"electrons_per_atom": 1.9, "centre_eV": null, "lower_mark_eV": null, "upper_mark_eV": -0.9}, "Sc 3d": {"electrons_per_atom": 1.7, "centre_eV": null, "lower_mark_eV": null, "upper_mark_eV": -1.0}, "C 2p": {"electrons_per_atom": 3.5, "centre_eV": -1.45, "lower_mark_eV": -2.6, "upper_mark_eV": -0.9}, "S 3p": {"electrons_per_atom": 4.8, "centre_eV": -3.65, "lower_mark_eV": -4.9, "upper_mark_eV": -2.0}}, "shares_within_0.3_eV_of_the_valence_band_top_percent": {"C 2p": 46, "S 3p": 32, "Sc 3d": 15, "Y 4d": 5, "the rest": 2}, "shares_within_0.3_eV_of_the_conduction_band_bottom_percent": {"Sc 3d": 65, "Y 4d": 25, "C 2p": 3, "S 3p": 2, "the rest": 4}, "shares_of_the_highest_filled_state_percent": {"C 2p": 47, "S 3p": 39, "Sc 3d": 10, "Y 4d": 3, "the rest": 1}, "shares_of_the_lowest_empty_state_percent": {"Sc 3d": 70, "Y 4d": 25, "C 2p": 1, "the rest": 5}}, "structure": {"cell": {"a": 3.516, "c": 12.175}, "sites": [["Y", "1a", 0, 0, 0], ["Sc", "1a", 0, 0, 0.302], ["Sc", "1b", "1/3", "2/3", 0.5008], ["Sc", "1b", "1/3", "2/3", 0.7876], ["C", "1c", "2/3", "1/3", 0.4017], ["C", "1c", "2/3", "1/3", 0.8878], ["S", "1a", 0, 0, 0.6445], ["S", "1b", "1/3", "2/3", 0.1596]], "relaxed_in": "r²SCAN", "starting_structure": "a calculated one from the Open Quantum Materials Database"}, "ground_state": {"method": "r²SCAN", "program": "our DFT code", "energy_above_hull_meV_per_atom": 40, "magnetic_order": "none"}, "notes_on_the_results": {"notes": ["Part of Y 4d lies far down, among the s bands, which pull its lower mark down to −10.1 eV, and can pull its centre too, which comes out at −3.15 eV, so neither is given as a value.", "Part of Sc 3d lies far down, among the s bands, which pull its lower mark down to −8.3 eV, and can pull its centre too, which comes out at −2.58 eV, so neither is given as a value.", "The remaining notes are on the crystal's structure and ground state.", "In r²SCAN, a gap as narrow as this crystal's is often half the real one, or less."]}, "run_times": {"this_property": ["Our DFT code, r²SCAN single point with density of states (8 atoms, 432 k-points, 1,620-point k-mesh for the density of states): 14 s on 16 vCPUs (AMD EPYC)."]}}